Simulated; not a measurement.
{"formula": "CoNiSi", "space_group": "Pnma", "property": "relaxed structure and formation energy", "method": {"name": "r²SCAN", "program": "dft", "known_error": "On magnetic metals in our tests, it missed measured formation enthalpies by 0.08 eV per atom and volumes by 2% on average."}, "notes": ["A learned potential took the relaxation's first steps, and DFT finished it. No distortion of lower symmetry was looked for, except any that an order of spins or orbitals brings, so the crystal may be unstable against one.", "The hull is built from a list of measured and predicted phases of these elements, in the same method. Most of those were relaxed by a learned potential and then loosely by DFT, which in a few left the potential's cell as it was.", "In our tests the cohesive energies of 22 transition metals missed by 0.4 eV per atom on average, and a compound carries its elements' errors in proportion.", "The states at the Fermi level are averaged over about 0.1 eV.", "The formation energy is relative to ferromagnetic fcc Co (lower in r²SCAN than its usual form), ferromagnetic fcc Ni and diamond Si.", "The relaxed crystal is itself among the listed phases, one from the Materials Project.", "r²SCAN puts the magnetic metals Cr, Fe and Co too low in energy beside many of their compounds, so one that has been made can seem unstable, most of all where that element is among its competing phases. In our tests, the formation energies of CoSb, Co₂P, Zr₂Co, HfCo₂, FeGe, FeSi and Cr₃Si lay about 0.1 to 0.2 eV per atom above measured ones, but those of Pt's alloys with Cr or Fe (CrPt₃, FePt, FePt₃ and Fe₃Pt) lay about as far below.", "r²SCAN can give a metal moments that are too large, or that the real one lacks, and can choose the wrong order."], "caution": "Some of these results are doubtful; see the notes after them.", "structure": {"cell": {"a": 4.907, "b": 3.7, "c": 7.031}, "sites": [["Co", "4c", 0.0405, 0.25, 0.2119], ["Ni", "4c", 0.1728, 0.25, 0.5611], ["Si", "4c", 0.2077, 0.25, 0.8875]], "relaxed_in": "r²SCAN", "before_relaxation": {"source": "a calculated one from the Materials Project", "space_group": "Pnma", "cell": {"a": 4.999, "b": 3.696, "c": 7.061}, "sites": [["Co", "4c", 0.0375, 0.25, 0.2102], ["Ni", "4c", 0.1707, 0.25, 0.5647], ["Si", "4c", 0.2075, 0.25, 0.8906]]}}, "values": {"formation_energy_eV_per_atom": -0.418, "energy_above_hull_meV_per_atom": 6, "cohesive_energy_eV_per_atom": 5.1, "band_gap_eV": 0.0, "states_at_fermi_level_per_eV_per_atom": 0.53, "unenhanced_sommerfeld_coefficient_mJ_per_K2_per_mol_of_atoms": 1.25, "density_g_per_cm3": 7.58, "volume_Å3_per_atom": 10.64, "magnetic_order": "antiferromagnetic", "kind_of_order_is_decided_in_this_method": false, "net_moment_μB_per_formula_unit": 0.0, "dimensions_of_bonding": 3, "is_polar": false, "nearest_neighbours_Å": {"Ni–Si": 2.29, "Co–Si": 2.32}, "neighbours": {"Co": "5 Si (2 at 2.32, 1 at 2.42 and 2 at 2.54 Å), 2 Co at 2.51 Å and 6 Ni at 2.54 to 2.66 Å", "Ni": "5 Si (4 at 2.29 to 2.31 and 1 at 2.65 Å), 6 Co at 2.54 to 2.66 Å and 2 Ni at 2.65 Å", "Si": "5 Ni (4 at 2.29 to 2.31 and 1 at 2.65 Å) and 5 Co (2 at 2.32, 1 at 2.42 and 2 at 2.54 Å)"}, "shortest_distances_of_other_pairs_Å": {"Si–Si": 3.12}, "lowest_mixture_of_other_formulas": [{"formula": "Ni2Si", "space_group": "Pnma", "share_of_atoms": 0.5, "formation_energy_eV_per_atom": -0.529, "structure_is_from": "the Materials Project"}, {"formula": "Co3Si", "space_group": "Fm-3m", "share_of_atoms": 0.333, "formation_energy_eV_per_atom": -0.24, "structure_is_by_analogy": true}, {"formula": "CoSi", "space_group": "P2_13", "share_of_atoms": 0.167, "formation_energy_eV_per_atom": -0.479, "structure_is_from": "the Materials Project"}], "energy_above_that_mixture_meV_per_atom": 6}, "notes_on_the_results": {"notes": ["Another structure of this formula, one from Alexandria in space group Pnma too but with its atoms arranged differently, lies 10 meV per atom above the crystal.", "The magnetic order is undecided, since the lowest states are too close to rank with confidence."]}, "run_times": {"relaxation_and_ground_state": ["r²SCAN single point, 7 runs: from 16 s (12 atoms, 72 k-points, spin-polarised) to 4.0 min (12 atoms, 336 k-points, spin-polarised, light settings) on 4 vCPUs, summing to 14 min.", "r²SCAN single point, 14 runs (spin-polarised): from 13 s to 3.0 min (both of those: 12 atoms, 336 k-points, light settings) on 16 vCPUs, summing to 9.2 min.", "r²SCAN single point, 5 runs (24 atoms, spin-polarised): from 8 s (168 k-points, light settings) to 22 s (360 k-points) on one H100 GPU, summing to 70 s.", "r²SCAN relaxation (12 atoms, 288 k-points, spin-polarised, 7 steps): 3.1 min on 16 vCPUs (AMD EPYC).", "r²SCAN relaxation, 3 runs (24 atoms, spin-polarised): from 43 s (150 k-points, 8 steps) to 51 s (144 k-points, 7 steps) on one H100 GPU, summing to 2.3 min.", "r²SCAN single point, with its SCF unconverged (12 atoms, 336 k-points, spin-polarised, light settings): 6.8 min on 4 vCPUs (AMD EPYC 9R45).", "r²SCAN single point with band energies (24 atoms, 360 k-points, bands at 282 k-points, spin-polarised): 2.1 min on 16 vCPUs (AMD EPYC).", "Together these used 5.2 vCPU-hours and 3.5 min of an H100."]}}